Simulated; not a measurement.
{"formula": "La6PdCu", "space_group": "I4/mmm", "property": "magnetic moments under pressure", "method": {"name": "r²SCAN, from cells of slightly less and more volume with the shape and atoms relaxed, at 0 K", "program": "dft", "known_error": "In our tests of r²SCAN on three strongly magnetic metals, the net moment's fall with pressure was within 12% of the measured one in two of them, but three times too small in YFe₂, and in 29 crystals whose d ln m/d ln V was 1 or more, another meta-GGA found no magnetic order in half, and typically differed by a factor of two in the rest."}, "notes": ["The remaining notes are on the crystal's structure and ground state.", "r²SCAN can give a metal moments that are too large, or that the real one lacks, and can choose the wrong order."], "structure": {"cell": {"a": 5.293, "c": 17.837}, "sites": [["La", "4e", 0, 0, 0.2514], ["La", "8g", 0, 0.5, 0.0985], ["Pd", "2a", 0, 0, 0], ["Cu", "2b", 0, 0, 0.5]], "relaxed_in": "r²SCAN", "starting_structure": "a calculated one from the Alexandria database"}, "values": {"log_moment_slope_with_log_volume": 0.94, "hydrostatic_bulk_modulus_GPa": 36.9}, "ground_state": {"method": "r²SCAN", "program": "dft", "energy_above_hull_meV_per_atom": 41, "magnetic_order": "antiferromagnetic"}, "notes_on_the_results": {"notes": ["With 2% less and more volume (steps of 0.02 in ln V), and the shape and atoms relaxed, in the same magnetic order, the pressure changes by +0.76 and −0.72 GPa, which is a bulk modulus of 36.9 GPa. Each 1% of volume changes a by 0.30% and c by 0.39%.", "The integral of the spin density's size, which is 0.56 μB per atom, changes by −2.04% when squeezed and by +1.71% when stretched, so d ln m/d ln V is 0.94."]}, "run_times": {"this_property": ["r²SCAN relaxation in a fixed cell, 5 runs (16 atoms, 196 k-points, spin-polarised): from 46 s (1 step) to 1.7 min (3 steps) on 16 vCPUs (Intel Xeon), summing to 5.8 min."]}}